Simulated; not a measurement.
{"formula": "FePd7", "space_group": "I4/mmm", "property": "surface energy and work function", "of": {"face": "(0 0 1)", "terminations": ["2 Pd, with 2 Pd at 2.01 Å and FePd at 3.87 Å beneath it as cut", "2 Pd, with FePd at 1.87 Å beneath it as cut"]}, "method": {"name": "r²SCAN on a slab", "program": "dft", "known_error": "In our r²SCAN tests on four faces of Fe and Ni, work functions were 0.25 to 1.0 eV too low, and Fe's mean surface energy matched measurement; other magnets' are untested."}, "notes": ["The slab was started in the crystal's magnetic order, and no other was tried at the face.", "The surface stress is rough: in our test on one face of a metal, it went from 0.8 to 1.9 N/m with the mesh and the thickness.", "The moments are sizes, for each element's outermost atoms, however deep those lie. Each is within a sphere whose radius is about 0.4 of its atom's shortest bond, so a change in that bond at the face changes the value by that alone.", "The cut breaks 52.8 Pd–Pd (2.78 to 2.81 Å) bonds per nm², for the two new faces together.", "The slab's two sides differ, so its energy and stress are their means, and any pair of numbers is in the order of the terminations.", "The slab is bare and stoichiometric. A learned potential (PET-OMat) chose its cut and starting positions, from which r²SCAN relaxed it, with its middle held. A reconstruction may have been missed, and no other thickness was tried.", "The remaining notes are on the crystal's structure and ground state.", "r²SCAN puts the magnetic metals Cr, Fe and Co too low in energy beside many of their compounds, so one that has been made can seem unstable, most of all where that element is among its competing phases.", "r²SCAN can give a metal moments that are too large, or that the real one lacks, and can choose the wrong order."], "structure": {"cell": {"a": 3.892, "c": 15.489}, "sites": [["Fe", "2a", 0, 0, 0], ["Pd", "2b", 0, 0, 0.5], ["Pd", "4e", 0, 0, 0.2511], ["Pd", "8g", 0, 0.5, 0.1205]], "relaxed_in": "r²SCAN", "starting_structure": "a calculated one from the Alexandria database", "slab": {"atoms": 16, "thickness_A": 15.5, "surface_cell": {"a": 3.89, "b": 3.89, "gamma": 90.0}}}, "values": {"mean_surface_energy_J_per_m2": 1.7, "work_function_eV": [5.1, 4.8], "mean_tensile_surface_stress_averaged_over_directions_N_per_m": 1.9, "outer_atoms_move_out_from_slab_middle_A": [{"Pd": -0.04}, {"Pd": -0.02}], "moment_within_spheres_of_topmost_atoms_μB": [{"Pd": 0.18, "Fe": 3.58}, {"Pd": 0.33, "Fe": 3.59}], "their_moment_within_spheres_in_the_crystal_μB": [{"Pd": 0.26, "Fe": 3.58}, {"Pd": 0.37, "Fe": 3.58}]}, "ground_state": {"method": "r²SCAN", "program": "dft", "energy_above_hull_meV_per_atom": 5, "magnetic_order": "ferromagnetic"}, "run_times": {"this_property": ["The learned potential PET-OMat, first guess at the structure, which DFT may not use (8 atoms): 17 s on 4 vCPUs (AMD EPYC).", "The learned potential PET-OMat, screening and relaxations of candidate slabs, 3 runs (at most 96 atoms): from 36 s (1 face) to 2.9 min (14 faces) on 16 vCPUs (AMD EPYC), summing to 4.2 min.", "r²SCAN relaxation in a fixed cell (40 atoms, 28 k-points, spin-polarised, cell with vacuum, 4 steps): 78 s on 16 vCPUs (AMD EPYC).", "r²SCAN relaxation in a fixed cell (16 atoms, 100 k-points, spin-polarised, cell with vacuum, 4 steps): 2.4 min on 4 vCPUs (Intel Xeon Platinum 8488C).", "r²SCAN single point (40 atoms, 60 k-points, spin-polarised, cell with vacuum): 1.8 min on 16 vCPUs (AMD EPYC).", "r²SCAN single point (8 atoms, 1,740 k-points, spin-polarised): 8 s on one H100 GPU.", "r²SCAN single point, 2 runs (spin-polarised): 99 s (16 atoms, 196 k-points, cell with vacuum) and 3.4 min (8 atoms, 1,764 k-points) on 4 vCPUs (Intel Xeon).", "r²SCAN relaxation in a fixed cell, 3 runs (spin-polarised, cell with vacuum, 4 steps): from 1.9 min (48 atoms, 30 k-points) to 2.1 min (24 atoms, 50 k-points) on 16 vCPUs (AMD EPYC), summing to 6.2 min.", "r²SCAN single point, 5 runs (spin-polarised): from 61 s (8 atoms, 1,764 k-points) to 3.6 min (48 atoms, 56 k-points, cell with vacuum) on 16 vCPUs (AMD EPYC), summing to 10 min.", "Together these used 6.9 vCPU-hours and 8 s of an H100.", "These runs were for 5 cuts of its faces together."]}}